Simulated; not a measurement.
{"formula": "YBiSe3", "space_group": "P2_1/m", "property": "point defect", "of": {"defect": "Pm on Bi's site"}, "method": {"name": "HSE06 supercell at one k-point, with the atoms held where r²SCAN+rVV10 left them after a search in PBEsol, and corrected for its size, with the 4f electrons of Pm held in the core, as many as Pm³⁺ has", "program": "VASP 6.6.1, with our DFT code for the band gap and the permittivities, and pydefect 0.10.1 for the correction", "known_error": "This sort of defect wasn't checked systematically, but donors' levels deeper than 0.1 eV were 0.3 eV from measured ones on average, and anion vacancies' 0.5 eV; any level at which the 4f shell of Pm gains or loses an electron is missing, and so is any charge that needs one."}, "notes": ["Charges from +2 to −2 were calculated, in a supercell of 50 atoms whose images lie 10.9 Å apart. There, at one mean-value k-point, away from Γ, VASP relaxed 17 defect structures with PBEsol, and then, with r²SCAN+rVV10, the best at each charge that the defect held. A relaxation stops, often at its first step in the second functional, once it is predicted to gain under 4 meV more in the first or 8 meV in the second, and that gain is counted. One that runs out of steps may have up to 50 meV left. The size correction (after Kumagai and Oba) uses a static permittivity of 12 to 38 by axis.", "The 4f electrons of Pm are held in the core, so any band edge, level or trapping that they would bring is left out.", "An electron that might trap itself beside it wasn't sought. Only the nearest neighbours are listed, so longer bonds may be left out.", "The remaining notes are on the crystal's structure and ground state.", "Without spin–orbit coupling, the gap in r²SCAN+rVV10 of a compound of Pb, Bi or Po can be far wider than the real one, as it is in PbTe and Bi₂Te₃.", "With spin–orbit coupling a gap in r²SCAN+rVV10 is usually too narrow, so it needn't be nearer the real one than the gap without."], "structure": {"cell": {"a": 7.117, "b": 4.118, "c": 10.389, "beta": 100.81}, "sites": [["Y", "2e", 0.235, 0.25, 0.4784], ["Bi", "2e", 0.3505, 0.25, 0.8555], ["Se", "2e", 0.5559, 0.25, 0.3531], ["Se", "2e", 0.748, 0.25, -0.0154], ["Se", "2e", 0.9761, 0.25, 0.6638]], "relaxed_in": "r²SCAN+rVV10", "starting_structure": "a calculated one from the Alexandria database"}, "values": {"host_band_gap_eV": 1.92, "stable_charges": [0], "transition_levels": []}, "ground_state": {"method": "r²SCAN+rVV10", "program": "our DFT code", "energy_above_hull_meV_per_atom": 36, "magnetic_order": "none"}, "notes_on_the_results": {"notes": ["VASP then ran HSE06 on two of the defect's structures and on the perfect cell, with the atoms held. Those are the states that were stable in r²SCAN or might become so, and the hybrid hasn't tested any other charge. The valence-band top is the perfect cell's highest level, moved by r²SCAN's step from its k-point to the true top, and the gap of 1.9 eV is HSE06's by our DFT code. These values leave out spin–orbit coupling, which narrows the ground state's gap by 0.78 eV.", "The defect is neutral at every Fermi level, with no level found in the gap. No positive state was found to be stable in the gap (though the crossing (+2/0) lies only 0.04 eV inside the valence band). No negative state was found to be stable in the gap.", "Counting from the valence-band top, the study from r²SCAN+rVV10's energies, in the same gap, has no level in the gap.", "At a charge of 0, it has 6 Se at 2.87 to 3.05 Å, where Bi had 6 Se at 2.82 to 3.15 Å."]}, "run_times": {"this_property": ["Our DFT code, r²SCAN single point, 2 runs (10 atoms): 10 s (36 k-points) and 18 s (144 k-points) on 4 vCPUs (AMD EPYC).", "Our DFT code, r²SCAN single point with band energies (10 atoms, 36 k-points, bands at 89 k-points): 8 s on 16 vCPUs (AMD EPYC).", "Our DFT code, r²SCAN single point with band energies, 2 runs (10 atoms, 36 k-points): 14 s (bands at 19 k-points) and 16 s (bands at 41 k-points) on 4 vCPUs (AMD EPYC).", "Our DFT code, HSE06 single point with band energies (10 atoms, 36 k-points, bands at 5 k-points): 2.4 min on 16 vCPUs (AMD EPYC).", "Our DFT code, r²SCAN single point with band energies (10 atoms, 72 k-points, bands at 4 k-points): 16 s on 4 vCPUs (AMD EPYC).", "Our DFT code, r²SCAN DFPT Γ-point phonons, permittivity and Born charges with their ground state (10 atoms, 48 k-points, further k-points of its own for the field's response): 1.7 min on 16 vCPUs (AMD EPYC).", "pydefect, finite-size charge corrections, 18 runs: 2 to 4 s each on 4 vCPUs, summing to 52 s.", "Its runs, timed or not, include those on the perfect crystal, and the semilocal search for the defect's structures."]}}